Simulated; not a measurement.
{"property": "capture of carriers at a defect's level", "host": "zinc-blende GaAs", "formula": "GaAs", "space_group": "F-43m", "defect": "Se on a site of As next to an interstitial H", "symbol": "Se_As–H_i", "level": "(+2/+1)", "series": ["Capture at the levels of Se_As–H_i in zinc-blende GaAs", "Capture at the (+2/+1) level of Se_As in zinc-blende GaAs, alone and with a neighbouring defect", "Capture at the (+2/+1) level of H_i in zinc-blende GaAs, alone and with a neighbouring defect"], "method": "Every value is calculated by DFT, and not measured, in our plane-wave PAW DFT code. Each is under its method's name: the screened hybrid HSE06; DD-r²SCAN, which is r²SCAN with a share of 1/ε∞ = 0.086 of unscreened exact exchange; the middle-range hybrid HISS; or plain r²SCAN, whose gap is too narrow. The cell has 216 sites, on r²SCAN's lattice, with one mean-value k-point and smooth cutoffs centred on 480 eV (HSE06 and HISS) and 510 eV (DD-r²SCAN and r²SCAN). The defect's runs and the band edges take large frozen cores for As. Each charge's start came from a search of many sites, shapes and spins in r²SCAN and HSE06, on an earlier build. HSE06 relaxed those starts. To find two states that a downhill path joins, one charge's structure is then given the other charge and relaxed. Each method relaxed both states at those spins, and followed each along the line through the minima, with closed shells kept unpolarised. Lower electronic states were searched for at both minima's structures, and not at the other points. The points take a looser SCF tolerance than the default, which moved a test's energy by under 0.2 meV. Where the carrier leaves its orbital on the defect, the difference of the two curves is extended as a straight line. Levels have Kumagai and Oba's correction (Phys. Rev. B 89, 195205), and count from that method's own band edges. The ions beyond the cell are added, as a second vibration that a point charge displaces, to the relaxation energies, Huang–Rhys factors, light, barriers and cross-sections. Cross-sections follow Alkauskas, Yan and Van de Walle (Phys. Rev. B 90, 075202), on each method's anharmonic curves. All take HSE06's electron–phonon coupling with the bands within 26 meV of the edge, uncorrected for the cell's charge, and a point charge's Sommerfeld factor at HSE06's harmonic mean mass. That analysis is by our own code. There is no spin–orbit coupling, dispersion term, vibrational entropy or narrowing of the gap by vibrations.", "lab_check": {"result": "This kind missed most of the marks that were set before it was compared with measurements. Only its levels passed. The figures are HSE06's, mostly for Si, Ge and GaN, and no gate oxide or silicon nitride was checked.", "levels": "Passed in HSE06 and DD-r²SCAN, and missed in the other two. 55 of 57 were found, and missed by 0.13 eV on average (10% of the gap), and by up to 0.67. DD-r²SCAN's missed by 0.13, HISS's by 0.18 and r²SCAN's by 0.28. Differences within a host missed by 0.14 eV, which is 90% of their mean size, though those over 0.2 eV had the right sign in 93% of pairs. The only three in oxides (Ga₂O₃ and ZnO) were all about 0.4 eV too shallow (34 to 71% of their depth). HSE06's gaps of GaN and AlN are 8% too narrow, and the other hybrids' 5 to 16% too wide. Oxides' gaps may be further off.", "relaxation_energies": "Missed. 20 were too large by 0.17 eV on average (53% of the measured mean), as an offset and not a factor, and the other hybrids' were larger still. In GaN about 0.07 eV of that comes from how the measured ones are defined. Changes within a host were good to 28%, and those over 0.1 eV had the right sign in 96% of pairs. Ten phonon energies were 37% too low, largely as they leave out the ions beyond the cell.", "light": "Missed. All 16 energies were too low, by 0.45 eV on average (17%; DD-r²SCAN's missed by 12% and HISS's by 11%) and by up to 1.3 in ZnO, though changes over 0.2 eV within a host all had the right sign. Ten widths in GaN were within 11% on average, but their order was unreliable.", "cross_sections": "Missed badly. 30 of 44 got a value. The 16 that release under three times their relaxation energy were off by a median factor of 10, and by up to 10⁵. The other 14 were off by a median factor of about 6,000, and by up to 10¹⁰ or more, nearly all too low, as were all 7 at attractive centres.", "barriers": "Missed. The cross-sections' own had a value for only 11, which missed by 0.02 eV on average, or as much as their size. Of the 16 classical barriers on the curves, 8 were under 0.1 eV, and the rest were 0.12 to 2.3 eV. So a high barrier or a small cross-section here doesn't show that the real capture is slow."}, "known_error": "A random sample, of 69 levels of 25 defects, was repeated in HSE06 in a cell about twice as large, at one k-point. In gaps over 2 eV the levels moved by 0.3% of the gap on average, the relaxation energies by 1.5% of their mean and the barriers by 5% of theirs. In narrower gaps those were 1.3%, 7% and 27%, the last mostly in a few cases. Cross-sections typically moved under twofold, but at worst by over 10⁵ (in Ge). By the later, fuller set of those repeats, about one in nine distances between the minima, and one in seven Huang–Rhys factors, moved by 10% or more. Searching 26 crossings in all coordinates changed their barriers by about 20% of their mean, and lowered 5 by over 0.1 eV. In a small cell, VASP's HSE06 repeated 172 sums of the two relaxation energies to 0.3% of their mean in the wider gaps, and to 0.5% in the narrower. In one more it ended in another electronic state, and was 55% higher. A barrier that rests on an extended curve is rough. Searching 61 defects again, with three times the random moves, found a lower state at 7 of their 183 stable charges (4%).", "definitions": "Q is the mass-weighted distance along the straight line from the higher charge's minimum (x = 0) to the lower's (x = 1). A charge's relaxation energy is its energy at the other's structure above its own minimum. Its phonon energy is from the cell's curvature along Q about that minimum, and its Huang–Rhys factor counts the phonons in its relaxation. A barrier on the curves is the least classical energy at which the two states meet, with the carrier at its band's edge. Tunnelling or a crossing off the line can make a real activation energy far lower, and a repulsive centre's field adds to it. Marcus's is (released − λ)²/4λ, for the mean relaxation energy λ, where the two are within twofold. A capture is inverted if it releases more than the final charge's relaxation energy. Light's energies are vertical ones, between the level and that band's edge. They're given where they lie in the gap and both charges keep the carrier on the defect, and don't show that it glows. A width is at half height, for a Gaussian. It takes one vibration along the line for all those in the cell, and so is narrower than they would give wherever soft and stiff ones both take part. A cross-section is for direct capture by many phonons alone, into one final structure, and is the coefficient over √(3kT/m), with the density-of-states mass. It leaves out capture through excited or hydrogen-like states, other vibrations, Auger capture and light, so a real one can be far larger. The carrier is taken to be in its band, though many oxides trap holes by themselves. A host's atom between the sites, with an empty site beside it, has sometimes just swung aside by about 1 Å, with its bonds whole. A small v is a vacancy.", "notes_with_values_in_HSE06_unless_they_name_another_method": ["Some of these results are doubtful; see the notes after them."], "band_gap_eV": {"HSE06": 1.35, "DD-r²SCAN": 1.35, "HISS": 1.72, "r²SCAN": 0.96}, "level_above_valence_band_eV": {"HSE06": 0.97, "DD-r²SCAN": 0.91, "HISS": 1.15, "r²SCAN": 0.7}, "distance_between_the_minima_u½Å": {"HSE06": 3.12, "DD-r²SCAN": 3.01, "HISS": 3.02, "r²SCAN": 2.94}, "longest_move_of_an_atom_Å": {"HSE06": 0.23, "DD-r²SCAN": 0.21, "HISS": 0.21, "r²SCAN": 0.21}, "part_of_each_relaxation_energy_from_ions_beyond_the_cell_eV": 0.01, "states": [{"charge": 2, "net_spin_μB": 0, "structure_in_HSE06": "One H lies between the sites, with 1 As at 1.54 Å and 1 Ga at 1.85 Å. One Se lies on a 4-fold site of As, with 4 Ga at 2.47 to 2.60 Å and 1 H at 3.13 Å. Those two atoms are 3.13 Å apart. Of the host's other atoms, these have drawn apart: Ga–As from 2.45 to 3.38 Å.", "relaxation_energy_eV": {"HSE06": 0.38, "DD-r²SCAN": 0.38, "HISS": 0.47, "r²SCAN": 0.33}, "phonon_energy_meV": {"HSE06": 19, "DD-r²SCAN": 20, "HISS": 23, "r²SCAN": 19}, "Huang_Rhys_factor": {"HSE06": 20.0, "DD-r²SCAN": 19.0, "HISS": 20.0, "r²SCAN": 17.0}}, {"charge": 1, "net_spin_μB": 1, "structure_in_HSE06": "One H lies between the sites, with 1 Ga at 1.65 Å and 1 As at 1.73 Å. One Se lies on a 4-fold site of As, with 4 Ga at 2.52 to 2.56 Å and 1 H at 3.15 Å. Those two atoms are 3.15 Å apart. Of the host's other atoms, these have drawn apart: Ga–As from 2.45 to 3.36 Å.", "relaxation_is_a_rough_one_from_an_extended_curve_in": "r²SCAN", "relaxation_energy_eV": {"HSE06": 0.3, "DD-r²SCAN": 0.31, "HISS": 0.35, "r²SCAN": 0.26}, "phonon_energy_meV": {"HSE06": 16, "DD-r²SCAN": 17, "HISS": 18, "r²SCAN": 16}, "Huang_Rhys_factor": {"HSE06": 18.0, "DD-r²SCAN": 18.0, "HISS": 19.0, "r²SCAN": 16.0}}], "electron_capture": {"reaction": "Se_As–H_i(+2) + e⁻ → Se_As–H_i(+1)", "centre": "attractive", "energy_released_eV": {"HSE06": 0.38, "DD-r²SCAN": 0.44, "HISS": 0.57, "r²SCAN": 0.26}, "barrier_rests_on_an_extended_curve_in": "HSE06, DD-r²SCAN, HISS and r²SCAN", "barrier_on_the_curves_eV": {"HSE06": 0.01, "DD-r²SCAN": 0.03, "HISS": 0.06, "r²SCAN": 0.0}, "Marcus's_barrier_eV": {"HSE06": 0.0, "DD-r²SCAN": 0.01, "HISS": 0.02, "r²SCAN": 0.0}, "emitted_light_eV": {"HSE06": 0.08, "DD-r²SCAN": 0.14, "HISS": 0.22}, "its_width_at_0_K_eV": {"HISS": 0.17}, "absorbed_light_that_frees_the_carrier_eV": {"HSE06": 0.76, "DD-r²SCAN": 0.82, "HISS": 1.04, "r²SCAN": 0.59}, "direct_multiphonon_cross_section_at_300_K_cm²": {"HSE06": 3e-13, "DD-r²SCAN": 1.7e-13, "HISS": 5.3e-14, "r²SCAN": 2.7e-13}, "its_range_among_the_hybrids_in_decades": 0.8, "in_HSE06": {"coupling_eV_per_u½Å": 0.038, "coupling_taken_at": "Se_As–H_i(+1)", "Sommerfeld_factor_at_300_K": 5.9, "coefficient_at_300_K_cm³_per_s": 1.4e-05, "cross_section_cm²": {"150 K": 6e-13, "450 K": 1.8e-13}, "its_activation_energy_near_300_K_eV": -0.03}}, "hole_capture": {"reaction": "Se_As–H_i(+1) + h⁺ → Se_As–H_i(+2)", "centre": "repulsive", "energy_released_eV": {"HSE06": 0.97, "DD-r²SCAN": 0.91, "HISS": 1.15, "r²SCAN": 0.7}, "barrier_on_the_curves_eV": {"HSE06": 0.29, "DD-r²SCAN": 0.22, "HISS": 0.32, "r²SCAN": 0.11}, "Marcus's_barrier_eV": {"HSE06": 0.29, "DD-r²SCAN": 0.23, "HISS": 0.33, "r²SCAN": 0.14}, "emitted_light_eV": {"HSE06": 0.59, "DD-r²SCAN": 0.53, "HISS": 0.68, "r²SCAN": 0.37}, "its_width_at_0_K_eV": {"HSE06": 0.19, "DD-r²SCAN": 0.2, "HISS": 0.23, "r²SCAN": 0.18}, "absorbed_light_that_frees_the_carrier_eV": {"HSE06": 1.27, "DD-r²SCAN": 1.21, "HISS": 1.5}, "direct_multiphonon_cross_section_at_300_K_cm²": {"HSE06": 2.6e-20, "DD-r²SCAN": 1.7e-19, "HISS": 9.3e-21, "r²SCAN": 4.2e-18}, "its_range_among_the_hybrids_in_decades": 1.3, "in_HSE06": {"coupling_eV_per_u½Å": 0.003, "coupling_taken_at": "Se_As–H_i(+2)", "Sommerfeld_factor_at_300_K": 0.13, "coefficient_at_300_K_cm³_per_s": 4e-13, "cross_section_cm²": {"150 K": 1.5e-22, "450 K": 3.6e-19}, "its_activation_energy_near_300_K_eV": 0.18}}, "agreement_between_methods": {"the_level_lies": {"in the gap's upper half": "HSE06, DD-r²SCAN, HISS and r²SCAN"}, "the_lower_barrier_on_the_curves_is": {"the electron's": "HSE06, DD-r²SCAN, HISS and r²SCAN"}, "the_electron's_capture_is": {"inverted": "HSE06, DD-r²SCAN and HISS", "not inverted": "r²SCAN"}, "the_hole's_capture_is": {"inverted": "HSE06, DD-r²SCAN, HISS and r²SCAN"}, "range_of_λ_among_the_hybrids_as_percent_of_its_mean": 19}, "atoms_in_HSE06": {"orbital_that_takes_the_carrier": "By Löwdin's projections at x = 0.5 and one k-point, which can make like atoms differ, it has 32% on As1 (mostly p) and 25% on Ga1 (mostly p), and 8% on the half of the atoms that is furthest from the defect.", "bonds_and_near_distances_that_change_most_Å_from_+2_to_+1": ["Ga1–H1 1.852 → 1.652", "As1–H1 1.539 → 1.732", "Ga2–Se1 2.579 → 2.519", "Ga1–Se1 2.472 → 2.528", "Ga7–As1 2.478 → 2.425", "As1–Ga5 2.470 → 2.421"], "columns": "atom | place at x = 0, in Å from the defect's middle | move to x = 1, in Å | moments at x = 0 and 1, in μB | Bader charges likewise", "nearest_atoms": ["Se1 | 0.29 -1.09 -1.08 | 0.00 -0.05 -0.06 | 0.00 0.04 | -0.84 -0.85", "H1 | -0.29 1.09 1.08 | 0.08 -0.05 -0.01 | 0.00 0.04 | -0.34 -0.29", "As1 | 0.52 2.01 2.01 | 0.11 0.12 0.12 | 0.00 0.36 | -0.29 -0.53", "Ga1 | -1.52 0.10 0.10 | 0.16 0.10 0.12 | 0.00 0.18 | 0.88 0.83", "Ga2 | -1.21 -2.57 -2.57 | 0.01 -0.01 -0.01 | 0.00 0.01 | 0.85 0.86", "Ga3 | 1.78 -2.55 0.46 | -0.02 0.02 -0.03 | 0.00 0.00 | 0.86 0.86", "Ga4 | 1.78 0.46 -2.55 | -0.02 -0.03 0.01 | 0.00 0.00 | 0.86 0.86", "Ga5 | 1.79 3.31 0.34 | 0.01 0.01 0.03 | 0.00 0.01 | 0.81 0.82", "Ga6 | 1.79 0.34 3.31 | 0.01 0.04 0.01 | 0.00 0.01 | 0.82 0.82", "Ga7 | -1.18 3.29 3.29 | 0.03 0.01 0.01 | 0.00 0.02 | 0.81 0.82"]}, "curves_in_HSE06": {"columns": "x | Q in u½Å | the cell's energy in eV above its own minimum, of Se_As–H_i(+2) | of Se_As–H_i(+1). Brackets mark a point that the curve leaves out, as one charge's electrons are changing their state there or before it, and a dash one that wasn't obtained.", "points": ["-2.02 | -6.29 | 2.642 | –", "-1.56 | -4.88 | 1.439 | –", "-1.10 | -3.43 | 0.640 | –", "-0.59 | -1.85 | 0.168 | (0.617)", "0.00 | 0.00 | 0.000 | 0.288", "0.25 | 0.78 | 0.025 | 0.166", "0.50 | 1.56 | 0.097 | 0.075", "0.75 | 2.34 | 0.212 | 0.019", "1.00 | 3.12 | 0.365 | 0.000", "1.68 | 5.23 | 0.976 | 0.162", "2.28 | 7.10 | 1.791 | 0.649", "2.80 | 8.73 | (2.793) | 1.449", "3.29 | 10.27 | (4.107) | 2.651"]}, "host_crystal": {"primitive_cell_Å": ["2.8340 -2.8341 0.0000", "-2.8340 0.0000 -2.8340", "2.8340 2.8341 0.0000"], "supercell_matrix": [[3, 6, 3], [3, 0, 3], [3, 0, -3]], "nearest_image_Å": 17, "means_over_directions_in_r²SCAN": {"optical_permittivity": 11.67, "static_permittivity": 13.6, "mean_longitudinal_optical_phonon_meV": 36}, "masses_of_one_band_and_valley_in_HSE06": {"electron": {"density_of_states": 0.061, "harmonic_mean": 0.061}, "hole": {"density_of_states": 0.58, "harmonic_mean": 0.13}}}, "notes_on_the_results": {"notes_with_values_in_HSE06_unless_they_name_another_method": ["This Se_As–H_i(+1) lies 0.03 eV above the lowest that was found at that charge, though at one k-point that may only reflect how it's turned. The level between the two charges' lowest states is at 0.95 eV from the valence band's edge.", "Se_As–H_i(+1) is never the lowest charge (a negative U), by at least 0.62 eV: +2 and 0 are equal at 0.33 eV from the valence band's edge.", "In the search for starts this pair at +2 lay above its separated parts at every Fermi level, so there it isn't bound, and would last only while they can't move.", "When the lowest Se_As–H_i(+1) was given a hole, it relaxed to a state 0.48 eV above the lowest Se_As–H_i(+2).", "In this host bonds that should be equal can come out slightly unequal. "]}, "run_times": ["HSE06 relaxation and search for lower electronic states in our DFT code, 4 runs (217 atoms): 52 to 66 s each on one H100.", "HSE06 in our DFT code: both charges' relaxations, the points of both curves, and the searches for lower electronic states (217 atoms): 434 s on one H100.", "HSE06 relaxation of the perfect supercell, and band edges in the primitive cell, in our DFT code (216 atoms): 14 s on one H200.", "HSE06 electron–phonon couplings with the band edges in our DFT code (217 atoms): 634 s on one H100.", "DD-r²SCAN in our DFT code: both charges' relaxations, the points of both curves, and the searches for lower electronic states (217 atoms): 508 s on one H100.", "DD-r²SCAN relaxation of the perfect supercell, and band edges in the primitive cell, in our DFT code (216 atoms): 17 s on one H100.", "HISS in our DFT code: both charges' relaxations, the points of both curves, and the searches for lower electronic states (217 atoms): 504 s on one H100.", "HISS relaxation of the perfect supercell, and band edges in the primitive cell, in our DFT code (216 atoms): 37 s on one H100.", "r²SCAN in our DFT code: both charges' relaxations, the points of both curves, and the searches for lower electronic states (217 atoms): 3,073 s on 32 vCPUs (AMD EPYC 9755).", "r²SCAN relaxation of the perfect supercell, and band edges in the primitive cell, in our DFT code (216 atoms): 69 s on 32 vCPUs (AMD EPYC 9755)."]}